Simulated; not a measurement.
{"property": "core-level binding energies and their shifts (XPS)", "surface": "bare anatase TiO₂(101)", "species": "AlCl3 (aluminium trichloride), adsorbed whole. Its Al is bonded to 1 O of the surface; 2 of its Cl are each bonded to 1 Ti of the surface.", "structure_from": "r²SCAN+rVV10 in our DFT code relaxed it, after a search with a learned potential. It's the lowest structure found in which the adsorbate stays whole, and its reactions, which may lead lower, weren't searched for. In that functional it lies at -2.72 eV from the clean slab and the free adsorbate.", "series": ["Core levels after adsorption of the methylaluminium chlorides on bare anatase TiO₂(101), changing the number of Cl", "Core levels after adsorption of compounds of Al on bare anatase TiO₂(101), changing the ligands", "Core levels after adsorption of the compounds MCl3 on bare anatase TiO₂(101), changing the central atom M", "Core levels after adsorption of AlCl3 on bare oxides, changing the oxide", "Core levels after adsorption of AlCl3 on bare TiO₂ and SrTiO₃, changing the form and face"], "slab": "The slab was cut from the bulk crystal, with 4 corrugated layers, of which the lowest is held. Its back is bare and relaxed. Here its cell has 96 O, 48 Ti, Al and 3 Cl in all, on 1.16 nm², which makes 0.86 of the added species per nm².", "definition": "A binding energy is the energy that takes one electron out of that atom's core shell, with the other electrons relaxed and the nuclei held, as in the main line of an X-ray photoelectron spectrum (XPS). It counts from the clean face's vacuum level, with the substrate's own lines held where they are on the clean face, as spectra are aligned in practice. A measured spectrum counts from the sample's Fermi level, and so lies several eV lower, so it's the distances between the lines here, the substrate's included, that compare with one. A shift is this line less the other, so that a positive one is a higher binding energy. Its initial-state part is the change in the depth of the shell's Kohn–Sham level without a hole, and its final-state part is the rest, which is negative where the hole is better screened. Satellites, multiplets and vibrations are left out.", "method": "Plane-wave PAW DFT in VASP 6.6.1, in r²SCAN, HSE06 and PBEsol, all on that one structure, with a cutoff of 450 eV, real-space projectors, Gaussian smearing of 0.05 eV, the Γ point, and the Coulomb kernel cut off across the vacuum. The PAW files are O, Ti_sv, Al_GW and Cl_GW. Each energy is the difference of two self-consistent total energies, with and without the hole (ΔSCF). The hole is spherical and has no spin, and the rest of the core is frozen. The runs have no spin. The electron leaves the slab. Our own classical correction turns the thin slab, with a hole in every cell, into a thick solid with one hole. It treats the hole as a charge in a layered dielectric (after Komsa and Pasquarello, Phys. Rev. Lett. 110, 095505, 2013), whose permittivity is the slab's own answer to a field in r²SCAN. With a hole the bands' fillings are held, with few or no empty bands, so VASP's warnings of too few bands and of their order are expected. The energy is minimised until a step gains under 3 meV, or for at most 16 steps (twice, if those still gain over 30), in PBEsol from the ground state's orbitals, and then in each other functional from the last one's. That aims at the state which grows out of the ground state, though where the hole pulls an empty level down, electrons can drift into it. Charges are Bader's, from critic2, and count the hole's own. They're only a rough guide to a shift, since a hole makes its atom's basin swell, and the border between two atoms of one element moves easily. So a species' gain of Bader electrons overstates what the hole draws from the slab, most of all where its atom is bonded to the surface. A bond here is a distance within about 0.4 Å of the sum of two covalent radii.", "scale": "The calculation gives only differences, so each functional is made to match one measured line of each element, which no shift depends on: Al 2p3/2 at 72.7 eV from the Fermi level in aluminium (as given by Preobrajenski et al., 2021), with HSE06 made to match r²SCAN on AlCl3 gas instead; Cl 2p3/2 at 207.39 eV in HCl gas (as given by Beach, 1985); Ti 2p3/2 at 453.8 eV from the Fermi level in titanium (as given by the X-Ray Data Booklet), with HSE06 made to match r²SCAN on TiCl4 gas instead; O 1s at 539.9 eV in H2O gas (as given by Ozaki et al., 2016). ", "known_errors": "Our lab check was on OH, water and small molecules on oxides, half of them on TiO₂. r²SCAN missed 14 measured shifts between two lines of one element in one sample by 0.30 eV on average, or 11% of their mean size (HSE06 by 0.31 eV and PBEsol by 0.29 eV), and by 1.1 at most, and had the right sign in 14 of the 14 of 0.2 eV or more. It missed 4 distances between lines of unlike elements by 0.34 eV on average, or 0.16% (HSE06 by 0.26 eV and PBEsol by 0.53 eV), and by 0.5 at most. That met our own marks. It had no case like this one, with such a species on this sort of substrate, so these values' errors may be larger. A transition metal's own line in a compound is less sure: r²SCAN missed 6 measured shifts of Ti, Cr, Fe and Co between gases by 0.45 eV on average, or 18% (HSE06 by 0.30 eV). The scale of Al and Ti is set in a metallic crystal, and carries over to other materials less well. On such scales r²SCAN's binding energies of gases were off from measurements by -0.1 to +0.1 eV for Sn, -1.2 to -0.3 eV for Ti, -1.1 to -0.3 eV for Cr, +0.3 to +0.4 eV for Fe and +0.2 to +0.9 eV for Co (at most 0.3%), and no other element was tested. A distance between such a line and another element's has that error too, and shifts between like compounds should be surer. On the molecules by which we chose the PAW files, r²SCAN's shifts differed on average from those of all-electron PySCF, whose whole core relaxes, by 0.15 eV for Al (6%; 6 molecules; 0.09 eV in the final-state part alone), 0.09 eV for Cl (3%; 7 molecules; 0.03 eV in the final-state part alone), 0.09 eV for Ti (3%; 3 molecules; 0.10 eV in the final-state part alone) and 0.03 eV for O (2%; 8 molecules; 0.05 eV in the final-state part alone). In tests on a few insulators and semiconductors, a line moved by 0.03 eV on average and 0.16 at most with the holes twice as far apart, at the same coverage (21 holes, in PBEsol); by 0.03 eV on average and 0.10 at most with a thicker slab (9 holes, in PBEsol); by 0.01 eV on average and 0.08 at most with a finer k-mesh (15 holes, in PBEsol); by 0.03 eV on average and 0.13 at most with a cutoff of 600 eV and exact projectors (9 holes, in r²SCAN). Between our thin slabs of one compound, the distance of the substrate's own lines from each other varies by up to about 0.4 eV (0.7 in SrTiO₃). No shift of a surface species from a free molecule was checked against measurements, and such a one also has the error of the face's vacuum level. The lines are for this coverage, and include the field of the species in the other cells. In three PBEsol tests outside metals, a quarter of the coverage moved a line by 0.14 to 0.37 eV, or 14 to 27% of the species' change to the vacuum level. A line also depends on its structure: bonds 0.02 Å shorter moved one molecule's Hf 4f by 0.22 eV.", "substrate": {"about": "Its own lines are of a hole on one atom near the clean slab's middle, which is only 6 Å under its outermost atoms, moved by their initial-state shifts to the mean of that element's atoms there.", "binding_energy_eV": {"Ti 2p3/2": {"r²SCAN": 463.4, "HSE06": 463.7, "PBEsol": 462.98}, "O 1s": {"r²SCAN": 535.58, "HSE06": 535.64, "PBEsol": 535.67}}, "electronic_permittivity_in_the_slab's_middle_in_r²SCAN": 5.4, "change_of_the_vacuum_level_from_the_clean_face's_in_r²SCAN_eV": 0.73}, "lines": [{"line": "Al 2p3/2", "atom": "Al1", "which_is": "Al in AlCl3, bonded to 3 Cl, and to O of the surface", "atoms_like_it_with_itself": 1, "bond_lengths_ang": {"Cl": [2.09, 2.19, 2.19], "surface O": [1.77]}, "height_over_the_clean_face's_outermost_heavy_atom_ang": 1.6, "binding_energy_eV": {"r²SCAN": 80.18, "HSE06": 80.2, "PBEsol": 79.91}, "shifts": [{"from": "free AlCl3's Al bonded to 3 Cl", "eV": {"r²SCAN": -2.46, "HSE06": -2.44, "PBEsol": -2.5}, "initial-state_part_in_r²SCAN_eV": -1.04, "final-state_part_in_r²SCAN_eV": -1.42}], "in_r²SCAN": {"bader_charge_without_and_with_the_hole_e": [2.41, 2.65], "species'_gain_of_bader_electrons_with_the_hole": 0.23, "correction_for_the_hole's_images_already_included_eV": 3.52}}, {"line": "Cl 2p3/2", "atom": "Cl2", "which_is": "Cl in AlCl3, bonded to Al, and to Ti of the surface", "atoms_like_it_with_itself": 2, "bond_lengths_ang": {"Al": [2.19], "surface Ti": [2.68]}, "height_over_the_clean_face's_outermost_heavy_atom_ang": 1.7, "binding_energy_eV": {"r²SCAN": 204.48, "HSE06": 204.53, "PBEsol": 204.45}, "shifts": [{"from": "free AlCl3's Cl bonded to Al", "eV": {"r²SCAN": -1.95, "HSE06": -1.9, "PBEsol": -1.99}, "initial-state_part_in_r²SCAN_eV": -0.39, "final-state_part_in_r²SCAN_eV": -1.56}], "in_r²SCAN": {"bader_charge_without_and_with_the_hole_e": [-0.77, 0.01], "species'_gain_of_bader_electrons_with_the_hole": 0.16, "correction_for_the_hole's_images_already_included_eV": 3.48}}, {"line": "Cl 2p3/2", "atom": "Cl3", "which_is": "Cl in AlCl3, bonded to Al", "atoms_like_it_with_itself": 1, "bond_lengths_ang": {"Al": [2.09]}, "height_over_the_clean_face's_outermost_heavy_atom_ang": 3.1, "binding_energy_eV": {"r²SCAN": 204.23, "HSE06": 204.27, "PBEsol": 204.23}, "shifts": [{"from": "free AlCl3's Cl bonded to Al", "eV": {"r²SCAN": -2.2, "HSE06": -2.16, "PBEsol": -2.21}, "initial-state_part_in_r²SCAN_eV": -1.1, "final-state_part_in_r²SCAN_eV": -1.1}], "in_r²SCAN": {"bader_charge_without_and_with_the_hole_e": [-0.8, 0.05], "species'_gain_of_bader_electrons_with_the_hole": 0.13, "correction_for_the_hole's_images_already_included_eV": 3.75}}, {"line": "Ti 2p3/2", "atom": "Ti4", "which_is": "surface Ti bonded to 5 O, and to Cl of the species", "atoms_like_it_with_itself": 2, "bond_lengths_ang": {"O": [1.82, 1.84, 1.95, 1.97, 2.07], "species Cl": [2.68]}, "height_over_the_clean_face's_outermost_heavy_atom_ang": -0.7, "binding_energy_eV": {"r²SCAN": 463.35, "HSE06": 463.61, "PBEsol": 462.92}, "shifts": [{"from": "the substrate's own line", "eV": {"r²SCAN": -0.05, "HSE06": -0.09, "PBEsol": -0.06}, "initial-state_part_in_r²SCAN_eV": -0.2, "final-state_part_in_r²SCAN_eV": 0.15}], "in_r²SCAN": {"bader_charge_without_and_with_the_hole_e": [2.28, 2.07], "correction_for_the_hole's_images_already_included_eV": 3.12}}, {"line": "O 1s", "atom": "O5", "which_is": "surface O bonded to 2 Ti, and to Al of the species", "atoms_like_it_with_itself": 1, "bond_lengths_ang": {"Ti": [1.95, 2.0], "species Al": [1.77]}, "height_over_the_clean_face's_outermost_heavy_atom_ang": 0.0, "binding_energy_eV": {"r²SCAN": 536.26, "HSE06": 536.33, "PBEsol": 536.29}, "shifts": [{"from": "the substrate's own line", "eV": {"r²SCAN": 0.68, "HSE06": 0.69, "PBEsol": 0.62}, "initial-state_part_in_r²SCAN_eV": 0.09, "final-state_part_in_r²SCAN_eV": 0.59}], "in_r²SCAN": {"bader_charge_without_and_with_the_hole_e": [-1.36, -0.84], "correction_for_the_hole's_images_already_included_eV": 3.23}}], "agreement_of_the_functionals": {"shifts_whose_sign_they_agree_on": 4, "shifts_whose_sign_they_disagree_on": 0, "other_shifts_within_0.1_eV_of_zero_in_one_or_more": 1, "their_mean_span": "0.06 eV, or 4% of the shifts' mean size"}, "clean_face's_top_atoms'_binding_energies_in_r²SCAN_eV": ["O bonded to 2 Ti, 0.0 Å deep: 535.58", "Ti bonded to 5 O, 0.9 Å deep: 463.26", "O bonded to 3 Ti, 0.6 Å deep: 535.92", "Ti bonded to 6 O, 1.4 Å deep: 463.46", "O bonded to 3 Ti, 1.4 Å deep: 535.66", "O bonded to 3 Ti, 2.4 Å deep: 536.18"], "structure": {"about": "In Å, with z along the outward normal. The atoms with lines are numbered, and the rest of the species and the slab's nearest atoms follow.", "cell_ang": [[11.325, 0.0, 0.0], [0.0, 10.247, 0.0], [0.0, 0.0, 26.0]], "atoms": ["Al1 0.00 0.00 0.00", "Cl2 1.74 1.33 0.08", "Cl3 0.00 -1.45 1.51", "Ti4 1.91 2.55 -2.30", "O5 0.00 -0.83 -1.57", "Cl -1.74 1.33 0.08", "O 1.87 4.19 -1.52", "O 1.92 3.52 -3.87", "O 3.79 2.05 -2.23", "Ti 0.00 -2.56 -2.46", "O 0.00 2.07 -2.36", "Ti 0.00 0.33 -3.20", "O 1.89 0.63 -3.08", "O 0.00 -1.62 -3.95", "Ti -1.91 2.55 -2.30", "O -1.89 0.63 -3.08", "Ti 1.90 5.32 -2.95", "O -1.87 -3.03 -2.21", "O 1.88 -3.03 -2.21", "Ti 3.78 0.22 -3.02", "O -3.79 2.05 -2.23", "O -1.87 4.19 -1.52", "O 3.77 -0.94 -1.60", "O -3.76 -0.94 -1.60"]}, "run_times": ["the ground state of a slab in VASP, in PBEsol and then r²SCAN and then HSE06, with its answer to a field (148 atoms): 2,630 s on 16 vCPUs (Intel Xeon).", "a core hole of a slab in VASP, in PBEsol and then r²SCAN and then HSE06, 5 runs (148 atoms): 2,338 to 4,684 s each on 16 vCPUs (AMD EPYC)."]}